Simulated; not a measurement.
{"film": "amorphous In–Ga–Zn oxide (In:Ga:Zn = 2:2:1)", "defect": "one added H", "method": "Plane-wave PAW DFT in VASP 6.6.1, with the potentials In_d, Ga_d_GW, Zn, O and H, at 450 eV, in a periodic amorphous cell of about 72 metal atoms, made self-consistent at the one k-point (¼, ¼, ¼). Each run begins with a rough one in PBEsol, which in a charged cell gives a BRMIX warning, as it starts from neutral atoms. Every run is a single point at a structure that r²SCAN relaxed in our DFT code, in a cell that a learned potential had quenched. A defect's structure is a minimum from a search about one site. It needn't be the lowest there, nor its charge the stable one. The cell has one defect for about 100 O, and a uniform background cancels any charge. Its O are matched to the perfect film's by the least movement, which also names any vacant site, and a distance from the defect is from the nearest of that site and its H. The O K edge is the absorption of X-rays by one O's 1s electron, in the dipole approximation, as the mean of three polarisations. The cell is made self-consistent, without spin, with a whole 1s electron or half of one taken from that O and from the cell, in the meta-GGA r²SCAN or LAK. With that density held, the empty levels are found at four special k-points. A line's energy is its level, plus the cost in total energy of the whole hole in the same functional, plus one constant for each method, which puts crystalline ZnO's highest peak at 537.6 eV, the median of seven published spectra, which span 1.1 eV. Lines are Gaussians, 1 eV wide at half height, and there are no vibrations or excitations of a second electron. Everything is for 528 to 548 eV. The edge is where the cross-section first reaches 0.25 Mb, the mean energy is weighted by it, and a peak is a maximum that stands out by 3% of the highest. An initial-state shift is the depth of r²SCAN's 1s level with no hole, less the mean in the perfect cell. For that, the levels of the half of the atoms that lie furthest from the defect are aligned with the perfect cell's. The O is the hydroxyl's, or at a vacancy the one within 4 Å whose level the vacancy changes most, up or down. It's compared with the O at the same site of the perfect film. A film's spectrum would be the mean over all its O. The initial-state shifts aren't corrected for the charged defect's periodic images or background. In, Ga and Zn count as bonded to O within 2.65, 2.35 and 2.5 Å, and to H within 2.45, 2.2 and 2.25, and H to O within 1.3.", "film's_making": "The film is modelled by 8 cubic, periodic and stoichiometric cells of 168 atoms, with no surface and no hydrogen of their own. A learned potential cooled each from a melt, at 10 K/ps from 1,900 to 700 K, at no pressure. r²SCAN relaxed the cells to zero pressure, though a cube keeps a shear stress of about 1 GPa, and aged them: it put a vacancy (neutral, and +2) or a proton at each O, or a hydride beside each metal atom, relaxed, undid that and relaxed again, and kept any form that was over 0.04 eV lower with no O–O or metal–metal bond. A wider search can still find lower ones. A sputtered or ALD film isn't made so, and its structure may differ.", "known_errors": "At three sites in r²SCAN with a whole hole, a 3×3×3 mesh in place of the four k-points changed the cross-section by 1% on average, and moved the edge and peaks by at most 0.1 eV, though a faint peak can come or go. No larger cell was tried, and no second code has repeated a spectrum.", "lab_check": "Six measured peaks of crystalline β-Ga₂O₃, In₂O₃ and Mg(OH)₂ were compared with our nearest ones. On the scale that we had fixed beforehand, from the highest peaks of ZnO and MgO, r²SCAN's with a whole hole were 1.0 eV off on average, or 30% of the peaks' spacing, which misses our bar of 15%. That matched different peaks of MgO, so after seeing the spectra we set the scale here on ZnO alone. On it the miss is 0.5 eV (15%) with a whole hole in either functional, which is no fresh test. Half a hole does as well on the oxides, but gives no separate first peak in the hydroxide. The heights weren't checked, and we found no measured spectrum of a film like these or of a defect.", "series": "O K edges: added H atoms in amorphous In–Ga–Zn oxide (In:Ga:Zn = 2:2:1)", "cell": {"name": "cell 3, site 164", "atoms_with_no_defect": "In28 Ga28 Zn14 O98", "side_Å": 12.84, "film's_density_g/cm³": 5.88}, "charge": "+1", "hydrogen_is": "a hydroxyl", "atoms_within_4_Å_of_the_defect_or_described_below,_by_their_numbers_in_this_cell,_xyz_in_Å": "H 168: 0.00 0.00 0.00; O 164: -0.34 -0.53 -0.75; O 138: 0.02 1.74 1.07; Zn 69: 0.87 0.11 -2.21; Zn 64: -1.81 1.53 0.55; In 11: -1.41 -2.30 -0.05; O 157: 2.09 1.25 -1.29; O 148: 2.34 -0.12 2.06; O 125: -3.13 0.13 0.35; O 122: -1.77 -1.73 2.00; In 18: 3.23 1.04 0.50; Ga 43: 0.89 3.29 0.59; In 5: 1.20 1.37 2.99; O 117: -1.17 2.95 -1.58; O 167: 2.63 -2.54 0.49; O 87: -0.14 -3.39 -1.49; O 83: -0.11 1.42 -3.47; Ga 46: -1.85 1.76 -2.81; O 93: 1.23 -1.43 -3.38; O 84: -2.38 1.63 2.62; O 121: 2.43 2.69 1.49", "O": "atom 164", "is": "a hydroxyl's O", "neighbours_(and_how_many_O_each_metal_has)": "Zn at 2.00 Å (4 O), In at 2.18 Å (6 O); H at 0.976 Å", "from_the_defect_Å": 0.98, "in_the_perfect_film": "Zn at 1.91 Å (4 O), Zn at 1.98 Å (3 O), In at 2.11 Å (6 O)", "moved_from_there_Å": 0.33, "initial-state_shift_in_r²SCAN_eV": 0.47, "of_which_the_change_from_the_perfect_film_eV": 1.09, "absorption_in_the_perfect_film": {"cross-section_in_Mb_at_every_0.5_eV_from_528_eV": {"r²SCAN, whole hole": "0.00 0.00 0.00 0.00 0.02 0.06 0.17 0.30 0.47 0.70 0.86 0.87 0.80 0.74 0.72 0.70 0.68 0.73 0.74 0.72 0.72 0.69 0.62 0.58 0.58 0.51 0.40 0.29 0.27 0.30 0.33 0.34 0.35 0.34 0.31 0.33 0.41 0.43 0.43 0.42 0.44", "r²SCAN, half a hole": "0.00 0.00 0.00 0.02 0.06 0.13 0.20 0.29 0.44 0.67 0.89 0.88 0.80 0.78 0.80 0.81 0.81 0.84 0.87 0.88 0.89 0.89 0.82 0.75 0.77 0.71 0.50 0.37 0.36 0.39 0.41 0.42 0.40 0.34 0.34 0.41 0.46 0.47 0.46 0.46 0.50", "LAK, whole hole": "0.00 0.00 0.00 0.00 0.02 0.08 0.20 0.33 0.50 0.72 0.87 0.91 0.83 0.73 0.68 0.64 0.63 0.70 0.70 0.68 0.69 0.66 0.58 0.55 0.55 0.48 0.38 0.28 0.27 0.30 0.31 0.33 0.35 0.34 0.31 0.35 0.41 0.42 0.41 0.41 0.44"}, "peaks_in_eV_(and_Mb)": {"r²SCAN, whole hole": "533.3 (0.88), 536.8 (0.74), 544.1 (0.35)", "r²SCAN, half a hole": "533.2 (0.92), 538.1 (0.89), 543.5 (0.42)", "LAK, whole hole": "533.4 (0.91), 536.7 (0.71), 544.1 (0.35)"}, "edge_eV": {"r²SCAN, whole hole": 531.3, "r²SCAN, half a hole": 531.29, "LAK, whole hole": 531.18}, "mean_energy_eV": {"r²SCAN, whole hole": 538.36, "r²SCAN, half a hole": 538.51, "LAK, whole hole": 538.29}}, "absorption_with_the_defect": {"cross-section_in_Mb_at_every_0.5_eV_from_528_eV": {"r²SCAN, whole hole": "0.00 0.00 0.00 0.00 0.00 0.00 0.00 0.00 0.02 0.08 0.21 0.35 0.54 0.74 0.97 1.15 1.10 0.99 1.07 1.17 1.25 1.20 0.97 0.74 0.57 0.44 0.39 0.41 0.43 0.42 0.35 0.28 0.25 0.26 0.30 0.33 0.35 0.35 0.35 0.39 0.45", "r²SCAN, half a hole": "0.00 0.00 0.00 0.00 0.00 0.00 0.00 0.01 0.05 0.12 0.19 0.29 0.43 0.59 0.67 0.66 0.70 0.76 0.87 1.02 1.21 1.43 1.52 1.32 1.01 0.77 0.65 0.63 0.64 0.56 0.44 0.36 0.33 0.36 0.40 0.41 0.39 0.36 0.38 0.44 0.49", "LAK, whole hole": "0.00 0.00 0.00 0.00 0.00 0.00 0.00 0.00 0.02 0.08 0.21 0.36 0.54 0.76 1.03 1.24 1.17 0.99 1.00 1.06 1.15 1.15 0.92 0.71 0.56 0.44 0.37 0.39 0.42 0.41 0.36 0.29 0.25 0.26 0.29 0.33 0.34 0.35 0.35 0.39 0.45"}, "peaks_in_eV_(and_Mb)": {"r²SCAN, whole hole": "535.6 (1.16), 538.1 (1.26), 542.1 (0.43)", "r²SCAN, half a hole": "538.9 (1.53), 545.4 (0.41)", "LAK, whole hole": "535.6 (1.25), 538.2 (1.18), 542.2 (0.42)"}, "edge_eV": {"r²SCAN, whole hole": 533.15, "r²SCAN, half a hole": 533.34, "LAK, whole hole": 533.13}, "mean_energy_eV": {"r²SCAN, whole hole": 538.98, "r²SCAN, half a hole": 539.66, "LAK, whole hole": 538.94}}, "change_from_the_perfect_film_eV": {"edge": {"r²SCAN, whole hole": 1.85, "r²SCAN, half a hole": 2.05, "LAK, whole hole": 1.94}, "mean energy": {"r²SCAN, whole hole": 0.62, "r²SCAN, half a hole": 1.15, "LAK, whole hole": 0.65}}, "run_times": ["r²SCAN ground state, with core levels and field gradients, in VASP, 2 runs (168 to 169 atoms): 468 to 775 s each on 16 vCPUs (AMD EPYC).", "r²SCAN single point with a core hole, and its absorption at that density, in VASP, 2 runs (168 to 169 atoms): 1,902 to 2,260 s each on 16 vCPUs (Intel Xeon).", "r²SCAN single point with half a core hole, and its absorption at that density, in VASP, 2 runs (168 to 169 atoms): 1,763 to 2,609 s each on 16 vCPUs (AMD EPYC, Intel Xeon).", "LAK single point with a core hole, and its absorption at that density, in VASP, 2 runs (168 to 169 atoms): 1,755 to 2,796 s each on 16 vCPUs (AMD EPYC, Intel Xeon).", "LAK ground state, with core levels and field gradients, in VASP, 2 runs (168 to 169 atoms): 565 to 685 s each on 16 vCPUs (Intel Xeon)."]}